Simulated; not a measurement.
{"formula": "Na2ZrGe2O7", "space_group": "P-1", "property": "surface energy and band edges", "of": {"face": "(1 -1 0)", "termination": "O, with O at 0.32 Å beneath it as cut"}, "method": {"name": "r²SCAN on a slab, with HSE06 for the band edges that are marked so", "program": "dft", "known_error": "In our tests on ten faces, ionisation energies were on average 0.4 eV off in HSE06 and 0.8 in r²SCAN, and up to 1.1 and 1.7 too low (MgO), and seven faces' affinities 0.3 and 0.4 eV off on average, and up to 0.9 and 1.2; the surface energy is untested."}, "notes": ["The band edges are the crystal's own, and leave out the face's states in the gap.", "The cut isn't flat, but goes round some atoms.", "The cut breaks 15.2 Na–O (2.32 to 3.17 Å) and 5.1 Ge–O (1.72 Å) bonds per nm², for the two new faces together.", "The slab is bare and stoichiometric. A learned potential (PET-OMat) chose its cut and starting positions, from which r²SCAN relaxed it, with its middle held. A reconstruction may have been missed.", "The remaining notes are on the crystal's structure and ground state.", "The gap in r²SCAN is typically 20 to 30% too narrow, by our tests."], "caution": "Some of these results are doubtful; see the notes after them.", "structure": {"cell": {"a": 5.641, "b": 6.65, "c": 9.157, "alpha": 70.23, "beta": 89.02, "gamma": 87.21}, "sites": [["Na", "2i", 0.2255, 0.4085, 0.1192], ["Na", "2i", 0.2699, 0.1571, 0.5055], ["Zr", "2i", 0.2678, 0.8014, 0.2771], ["Ge", "2i", 0.1977, 0.5529, 0.6644], ["Ge", "2i", 0.2755, 0.8536, 0.8561], ["O", "2i", 0.0471, 0.0202, 0.7532], ["O", "2i", 0.1021, 0.504, 0.3409], ["O", "2i", 0.2149, 0.5928, 0.8493], ["O", "2i", 0.2517, 0.7906, 0.5142], ["O", "2i", 0.2793, 0.7969, 0.0545], ["O", "2i", 0.4026, 0.3504, 0.6693], ["O", "2i", 0.4461, 0.0905, 0.2301]], "relaxed_in": "r²SCAN", "starting_structure": "a calculated one from the Materials Project", "slab": {"atoms": 120, "thickness_A": 20.5, "surface_cell": {"a": 8.93, "b": 9.16, "gamma": 74.8}}}, "values": {"surface_energy_J_per_m2": 0.73, "ionisation_energy_eV": 6.44, "electron_affinity_eV": 1.89, "ionisation_energy_hse06_eV": 7.24, "electron_affinity_hse06_eV": 1.56, "gap_at_face_eV": 4.35, "filled_surface_states_above_valence_top_eV": 0.2, "tensile_surface_stress_averaged_over_directions_N_per_m": 1.5, "outer_atoms_move_out_from_slab_middle_A": {"O": -0.64}}, "ground_state": {"method": "r²SCAN", "program": "dft", "energy_above_hull_meV_per_atom": 0, "magnetic_order": "none"}, "notes_on_the_results": {"notes": ["Relaxing forms new Ge–O bonds of 1.75 Å in place of severed ones.", "It moves O atoms by up to 1.5 Å, so the values are of a face that has rearranged, and may no longer end as it was cut.", "The surface energy isn't converged with thickness: a thinner slab gives 0.83 J/m².", "The gap at the face isn't converged with thickness: a thinner slab's is at most 4.02 eV.", "The surface stress isn't converged with thickness: a thinner slab gives 2.0 N/m.", "Another cut of this face gives 0.76 J/m²."]}, "run_times": {"this_property": ["The learned potential PET-OMat, first guess at the structure, which DFT may not use (24 atoms): 9 s on 4 vCPUs (AMD EPYC).", "The learned potential PET-OMat, screening and relaxations of candidate slabs, 3 runs (at most 128 atoms): from 2.4 min (1 face) to 21 min (16 faces) on 16 vCPUs, summing to 31 min.", "r²SCAN relaxation in a fixed cell, 2 runs (72 atoms, 4 k-points, cell with vacuum, 6 steps): 49 to 53 s each on 4 vCPUs (AMD EPYC 9R45).", "r²SCAN relaxation in a fixed cell, 6 runs (cell with vacuum): from 32 s (48 atoms, 6 k-points, 8 steps) to 92 s (72 atoms, 6 k-points, 9 steps) on 16 vCPUs (Intel Xeon), summing to 5.9 min.", "r²SCAN single point, 4 runs: from 15 s (24 atoms, 48 k-points) to 64 s (72 atoms, 9 k-points, cell with vacuum) on 4 vCPUs, summing to 2.7 min.", "r²SCAN single point, 19 runs: from 6 s (48 atoms, 6 k-points, cell with vacuum) to 17 min (144 atoms, 30 k-points, cell with vacuum) on 16 vCPUs, summing to 44 min.", "r²SCAN single point with band energies, 4 runs (cell with vacuum): from 63 s (72 atoms, 12 k-points, bands at 22 k-points) to 3.4 min (120 atoms, 9 k-points, bands at 17 k-points) on 16 vCPUs, summing to 7.1 min.", "r²SCAN single point with band energies, 2 runs (24 atoms, bands at 1 k-point): 22 s (18 k-points) and 23 s (24 k-points) on 4 vCPUs (Intel Xeon).", "HSE06 single point, 5 runs: from 21 s (24 atoms, 18 k-points) to 3.0 min (48 atoms, 6 k-points, cell with vacuum) on 16 vCPUs, summing to 7.3 min.", "Together these used 26 vCPU-hours.", "These runs were for 7 cuts of its faces together."]}}